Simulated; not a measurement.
{"formula": "Ag2InGaTe2Se2", "space_group": "C2", "property": "Bader charges", "method": {"name": "r²SCAN+rVV10, with Bader's analysis of the density", "program": "our DFT code", "known_error": "In our tests on over 100 crystals, our DFT code's and VASP's mean charges of an element differed by 0.01 e in the median, and by about 0.3 e at most, in perchlorates, where our DFT code's match a calculation with all the electrons."}, "notes": ["A Bader charge is not an oxidation state: in a salt it's usually smaller, and in an alloy it also counts how the atoms share the space.", "Our own script averages the atoms' charges, and gives any maximum of the density on a bond between two like atoms of a non-metal or metalloid to those atoms.", "The values leave out spin–orbit coupling.", "The remaining notes are on the crystal's structure and ground state.", "r²SCAN+rVV10 puts Cu's and Ag's filled d levels too high, so such a compound's gap is typically 0.6 to 1.1 eV too narrow, and can close.", "With spin–orbit coupling a gap in r²SCAN+rVV10 is usually too narrow, so it needn't be nearer the real one than the gap without."], "structure": {"cell": {"a": 8.83, "b": 11.851, "c": 6.151, "beta": 134.28}, "sites": [["Ag", "2a", 0, 0, 0], ["Ag", "2b", 0, 0.7795, 0.5], ["In", "2a", 0, 0.5123, 0], ["Ga", "2b", 0, 0.2735, 0.5], ["Te", "4c", 0.2356, 0.1477, 0.4864], ["Se", "4c", 0.225, 0.3864, 0.9617]], "relaxed_in": "r²SCAN+rVV10", "starting_structure": "a calculated one from the Materials Project"}, "values": {"mean_charges_e": {"Ag": 0.24, "In": 0.98, "Ga": 0.9, "Te": -0.45, "Se": -0.73}, "mean_basin_volumes_Å3": {"Ag": 24.4, "In": 22.8, "Ga": 16.4, "Te": 39.2, "Se": 32.1}}, "ground_state": {"method": "r²SCAN+rVV10", "program": "our DFT code", "energy_above_hull_meV_per_atom": 24, "magnetic_order": "none"}, "run_times": {"this_property": ["Our DFT code, r²SCAN+rVV10 single point with Bader charges (8 atoms, 180 k-points): 54 s on 4 vCPUs (AMD EPYC)."]}}